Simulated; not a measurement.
{"formula": "InBr", "space_group": "Cmcm", "property": "the formation energy and the cohesive energy", "method": {"name": "the RPA on formation and cohesion, starting from the crystal as relaxed in r²SCAN+rVV10", "program": "VASP 6.6.1", "as_run": ["VASP calculated the energy by the RPA, with exact exchange, on r²SCAN's orbitals, for the structure that r²SCAN+rVV10 relaxed, and moved no atom."], "by_quantity": ["formation energy, cohesive energy: RPA"], "in_general": "Exact exchange plus correlation in the random-phase approximation (RPA), on r²SCAN's orbitals, for the relaxed crystal, its elements and most free atoms, without vibrations. It takes metals and magnets. In our tests it missed 41 measured formation enthalpies by 0.05 eV per atom on average, and r²SCAN by 0.07. Twelve light insulators' cohesive energies were 0.1 to 0.4 eV per atom below the measurements in Goldzak et al. (2022). VASP gives the exchange and correlation energies. In a second check, our DFT code repeats them for the crystal and most elements, but no free atom. Our own scripts combine and extrapolate runs with several cutoffs, k-meshes, boxes and frozen cores.", "caveats": ["The error is judged from the changes with the k-mesh and from tests against a second program. The cohesive energy's error also has an allowance for the free atoms, which is largest, and partly a guess, for an open d shell. Both errors leave out the RPA's own error.", "The RPA's orbitals, r²SCAN's and not PBEsol's, were chosen here partly because they matched measured energies and volumes slightly better, in tests that may have included this crystal."]}, "notes": ["VASP calculated the energy by the RPA, with exact exchange, on r²SCAN's orbitals, for the structure that r²SCAN+rVV10 relaxed, and moved no atom.", "The error is judged from the changes with the k-mesh and from tests against a second program. The cohesive energy's error also has an allowance for the free atoms, which is largest, and partly a guess, for an open d shell. Both errors leave out the RPA's own error. Between two forms of one formula the elements cancel, which usually leaves an error of 0.01 to 0.025 eV per atom. The calculations went as far as 64 k-points for InBr."], "structure": {"cell": {"a": 4.515, "b": 12.204, "c": 4.516}, "sites": [["In", "4c", 0, 0.1041, 0.25], ["Br", "4c", 0, 0.3482, 0.25]], "relaxed_in": "r²SCAN+rVV10", "starting_structure": "a measured one from the Crystallography Open Database"}, "values": {"formation_energy_by_the_RPA_in_eV_per_atom": -0.78, "cohesive_energy_by_the_RPA_in_eV_per_atom": 2.59}, "notes_on_the_results": {"notes": ["Formation energy by the RPA: −0.78 ± 0.03 eV per atom, from fcc In (space group Fm-3m) and solid Br₂ (space group Cmce), whose energies were found beforehand. Solid In and Br are as r²SCAN+rVV10 relaxed them.", "r²SCAN+rVV10 itself gives a formation energy of −0.741 eV per atom.", "Cohesive energy by the RPA: 2.59 ± 0.06 eV per atom, from free atoms, without zero-point motion. For comparison, it gives 2.47 for fcc In and 1.17 for solid Br₂, in eV per atom.", "r²SCAN+rVV10 itself gives a cohesive energy of 2.81 eV per atom. On the same structure as the RPA, exact exchange alone gives 1.4 eV per atom. All of these leave out spin–orbit coupling, which lowers a free atom of In or Br, whose shell is open. That alone would make a measured cohesive energy lower, by up to about 0.18 eV per atom."], "on_the_method": {"uncertainty_of_the_calculation": {"formation energy": "0.03 eV per atom", "cohesive energy": "0.06 eV per atom"}}}, "run_times": {"this_calculation": ["Choice of k-meshes: 1 s on 4 vCPUs (Intel Xeon).", "VASP, r²SCAN ground state, 4 runs (4 atoms): from 11 s (2×2×2 k-mesh) to 62 s (864 k-points) on 16 vCPUs (AMD EPYC), summing to 1.8 min.", "VASP, RPA@r²SCAN total energy with its ground state (4 atoms, 2×2×2 k-mesh, 400 eV cutoff, all bands, 267 eV response cutoff): 5.3 min on 16 vCPUs (AMD EPYC).", "VASP, EXX@r²SCAN energy with its ground state, 2 runs (4 atoms, 3×3×3 k-mesh): 23 to 33 s each on 16 vCPUs (Intel Xeon).", "VASP, RPA@r²SCAN total energy at reduced cutoffs with its ground state, 2 runs (4 atoms, 320 eV cutoff, bands to 220 eV, 150 eV response cutoff): 62 s (2×2×2 k-mesh) and 4.2 min (3×3×3 k-mesh) on 16 vCPUs (AMD EPYC).", "VASP, RPA@r²SCAN total energy at reduced cutoffs with its ground state (4 atoms, 4×4×4 k-mesh, 320 eV cutoff, bands to 220 eV, 150 eV response cutoff): 10 min on 32 vCPUs (Intel Xeon).", "Together these used 8.9 vCPU-hours."]}}